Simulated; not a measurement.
{"formula": "LaAgSnTe3", "space_group": "P2_1/m", "property": "spin–orbit splittings at the band edges", "method": {"name": "r²SCAN with spin–orbit coupling", "program": "dft", "known_error": "In our tests on 11 semiconductors with no atom heavier than tellurium, r²SCAN's split-off energies were typically 5% under the measured ones (in Carrier and Wei, arXiv:cond-mat/0403409), while its gaps are usually too narrow, and its spin splittings have had only one test against measurement (Sakano et al., arXiv:1205.3005)."}, "notes": ["The bands, and so the gap, were made self-consistent with spin–orbit coupling, with no atom moved.", "The crystal has an inversion, which with time reversal keeps every level twofold, so no band's spins are split.", "Coordinates of k are in the reciprocal axes of the conventional cell.", "The remaining notes are on the crystal's structure and ground state.", "r²SCAN+rVV10 puts Cu's and Ag's filled d levels too high, so such a compound's gap is typically 0.6 to 1.1 eV too narrow, and can close."], "values": {"r²SCAN_gap_without_the_coupling_eV": 0.98, "r²SCAN_gap_with_the_coupling_eV": 0.94, "valence_top_at": "zone-boundary point k = (0.5, 0, −0.5)", "conduction_bottom_at": "Γ", "valence_spin_splitting_meV": 0, "valence_spin_splitting_coefficient_α_eV_Å": 0, "conduction_spin_splitting_meV": 0, "conduction_spin_splitting_coefficient_α_eV_Å": 0}, "structure": {"cell": {"a": 9.117, "b": 4.36, "c": 9.734, "beta": 102.48}, "sites": [["Ag", "2e", 0.0784, 0.25, 0.0772], ["La", "2e", 0.1764, 0.25, 0.7387], ["Sn", "2e", 0.6628, 0.25, 0.6546], ["Te", "2e", 0.0931, 0.25, 0.3746], ["Te", "2e", 0.5832, 0.25, 0.3354], ["Te", "2e", 0.7512, 0.25, 0.0018]], "relaxed_in": "r²SCAN+rVV10", "starting_structure": "a calculated one from the Alexandria database"}, "ground_state": {"method": "r²SCAN+rVV10", "program": "dft", "energy_above_hull_meV_per_atom": 41, "magnetic_order": "none"}, "notes_on_the_results": {"notes": ["Without the coupling, neither edge is a threefold level that lies clear of the other bands, so no split-off energy is given."]}, "run_times": {"this_property": ["r²SCAN single point, 2 runs (12 atoms): 13 s (24 k-points) and 23 s (100 k-points) on 4 vCPUs (AMD EPYC).", "r²SCAN single point with band energies (12 atoms, 24 k-points, bands at 85 k-points): 16 s on 16 vCPUs (AMD EPYC).", "r²SCAN single point with band energies (12 atoms, 24 k-points, bands at 22 k-points): 29 s on 4 vCPUs (AMD EPYC).", "r²SCAN+SOC single point with band energies (12 atoms, 24 k-points, with a search for the band edges over many further k-points): 23 s on 16 vCPUs (AMD EPYC).", "Together these used 15 vCPU-minutes."]}}